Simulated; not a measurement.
{"formula": "Sr2AuN", "space_group": "R3m", "property": "spin–orbit splittings at the band edges", "method": {"name": "r²SCAN with spin–orbit coupling", "program": "dft", "known_error": "In our tests on 11 semiconductors with no atom heavier than tellurium, r²SCAN's split-off energies were typically 5% under the measured ones (in Carrier and Wei, arXiv:cond-mat/0403409), while its gaps are usually too narrow, and its spin splittings have had only one test against measurement (Sakano et al., arXiv:1205.3005)."}, "notes": ["The bands, and so the gap, were made self-consistent with spin–orbit coupling, with no atom moved.", "Coordinates of k are in the reciprocal axes of the conventional cell."], "caution": "The crystal's structure or ground state is in some doubt; see the notes after the results.", "values": {"r²SCAN_gap_without_the_coupling_eV": 0.81, "r²SCAN_gap_with_the_coupling_eV": 0.72, "valence_top_at": "near k = (0.43, 0.14, 0.5)", "conduction_bottom_at": "near k = (0, 0.5, 0.87)", "valence_spin_splitting_meV": 13, "conduction_spin_splitting_meV": 30, "conduction_spin_splitting_coefficient_α_eV_Å": 0.43}, "structure": {"cell": {"a": 3.865, "c": 22.417}, "sites": [["Sr", "3a", 0, 0, 0], ["Sr", "3a", 0, 0, 0.212], ["Au", "3a", 0, 0, 0.439], ["N", "3a", 0, 0, 0.6055]], "relaxed_in": "r²SCAN", "starting_structure": "a calculated one from the Alexandria database"}, "ground_state": {"method": "r²SCAN", "program": "dft", "energy_above_hull_meV_per_atom": 15, "magnetic_order": "none"}, "notes_on_the_results": {"notes": ["Without the coupling, neither edge is a threefold level that lies clear of the other bands, so no split-off energy is given.", "Spins at the valence edge: the band's two branches lie 13 meV apart. The edge is a valley away from the k-points at which time reversal makes them meet, so it has no linear coefficient. Of such points the band comes nearest to the edge at the zone-boundary point k = (0.5, 0, 0.5), 11 meV lower, near which its branches part by 2αk, with α of 0.15 eV Å along [0 1 0] and next to nothing across it.", "Spins at the conduction edge: the band's two branches lie 30 meV apart. The edge lies 0.035 Å⁻¹ from the zone-boundary point k = (0, 0.5, 1), where time reversal makes them meet, and 8.4 meV lower than the band there. Near that point they part by 2αk, with a linear coefficient α of 0.43 eV Å along [0 1 −3], 0.06 along [1 0 0], and next to nothing at right angles to both. The spins keep mostly to one axis, along [1 0 0]. Their component along it makes up 98% of their squared length, with each direction of k weighted by its splitting squared. The points that are equivalent to it, or nearly, have other axes, and over them all the share is 49%. Rashba's pattern makes up 62% of the spins' squared length, with the same weights.", "The remaining notes are on the crystal's structure and ground state.", "Another structure of this formula, a measured one (COD 1510242) in space group Cmcm, lies 12 meV per atom below the crystal.", "At its size, the gap in r²SCAN is typically 20 to 40% too narrow, by our tests, and can be under half the real one."]}, "run_times": {"this_property": ["r²SCAN+SOC single point with band energies (4 atoms, 196 k-points, with a search for the band edges over many further k-points): 10 s on 16 vCPUs (AMD EPYC)."]}}